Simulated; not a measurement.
{"formula": "HgCdTe2", "space_group": "I-42d", "property": "piezoelectric response", "method": {"name": "r²SCAN+rVV10, from the Berry phases and stresses of strained cells, the Born charges and the vibrations at Γ, at 0 K, with the response to a field in r²SCAN", "program": "dft", "known_error": "In our tests of r²SCAN on three crystals like wurtzite, d₃₃ was 2 to 20% from the measured one, and a soft crystal's coefficients, or those whose electrons' and atoms' parts largely cancel, can be much further off."}, "notes": ["The coefficients are the independent ones of one domain, in Voigt's notation, with x along a and y in the plane of a and b. e is for a held strain, and d for a free crystal.", "The remaining notes are on the crystal's structure and ground state.", "The ground state's two gaps alone don't show whether spin–orbit coupling has inverted the bands.", "With spin–orbit coupling a gap in r²SCAN+rVV10 is usually too narrow, unless the bands are inverted, so it needn't be nearer the real one than the gap without."], "caution": "Some of these results are doubtful; see the notes after them.", "structure": {"cell": {"a": 6.517, "c": 13.057}, "sites": [["Hg", "4a", 0, 0, 0], ["Cd", "4b", 0, 0, 0.5], ["Te", "8d", 0.251, 0.25, 0.125]], "relaxed_in": "r²SCAN+rVV10", "starting_structure": "a calculated one from the Open Quantum Materials Database"}, "values": {"largest_longitudinal_e_C_per_m2": 0.09, "largest_longitudinal_d_pC_per_N": 2.4, "largest_shear_d_pC_per_N": 4.2, "size_of_hydrostatic_d_pC_per_N": 0.0, "largest_longitudinal_g_mV_m_per_N": 16.5, "largest_thickness_coupling_k2_percent": 0.1, "largest_shear_thickness_coupling_k2_percent": 0.2, "largest_clamped_film_e31f_C_per_m2": 0.09, "largest_harvesting_figure_GPa": 0.1, "e_C_per_m2": {"e14": 0.08, "e36": 0.08}, "d_pC_per_N": {"d14": 4.2, "d36": 4.0}, "elastic_constants_GPa": {"C11": 53.2, "C12": 38.0, "C13": 38.1, "C33": 53.5, "C44": 19.5, "C66": 19.5}}, "ground_state": {"method": "r²SCAN+rVV10", "program": "dft", "energy_above_hull_meV_per_atom": 5, "magnetic_order": "none"}, "notes_on_the_results": {"notes": ["The longitudinal e is largest in size along (x, y, z) = (0.58, 0.58, 0.58), at +0.09 C/m². Of that, −0.89 comes from the electrons with the atoms held, and +0.98 from the atoms' shifts.", "A plate's most nearly longitudinal thickness vibration has a coupling k² of up to 0.1%, with the plate's normal along (x, y, z) = (0.58, 0.58, 0.57). Along it, the static permittivity with the cell held is 16.1, and the stiffness against stretching is 69 GPa. A shear thickness vibration's k² is up to 0.2%, with the normal along the lattice's [110]. Its motion is along (x, y, z) = (0.00, 0.00, 1.00), with an e of 0.08 C/m² in size and a stiffness at zero field of 19.5 GPa. The static permittivity along that normal is 15.8.", "In a film that its substrate holds in the plane, the transverse coefficient e₃₁,f, which is the charge on its faces for a stretch in the plane, is up to 0.09 C/m² in size, with the film's normal along (x, y, z) = (0.58, 0.58, 0.58). With that normal, e₃₁,f is −0.09 C/m² for any stretch in the plane. Of the −0.09, +0.84 comes from the electrons with the atoms held, and −0.93 from the atoms' shifts, to which the vibration at 124 cm⁻¹ (59% Te, 24% Cd and 17% Hg, by kinetic energy) gives −0.53. The harvesting figure e₃₁,f²/ε is up to 0.1 GPa, with the normal along (x, y, z) = (0.58, 0.58, 0.58), where the film's relative permittivity is 16.1.", "In size, the largest longitudinal d is 2.4 pC/N, along (x, y, z) = (0.58, 0.58, 0.58). The largest voltage coefficient g of a plate with electrodes on its faces, which is d over the free crystal's permittivity, both along its normal, is 16.5 mV m/N, along (x, y, z) = (0.58, 0.58, 0.57). The largest shear coefficient of any cut is 4.2 pC/N in size, with the field along a, and the shear in the plane normal to the field. The crystal isn't polar, so an equal pressure on all sides gives no polarisation.", "No total e here reaches 0.1 C/m², and two programs' values can differ by 0.02 C/m², so e and the figures that follow from it are rough.", "The lowest vibration at Γ, at 18 cm⁻¹, is too near zero to tell whether the crystal would distort.", "Spin–orbit coupling more than halves the gap in r²SCAN+rVV10, so these values, which leave it out, may be far off.", "The remaining notes are on the crystal's structure and ground state.", "In r²SCAN+rVV10, a gap as narrow as this crystal's is often half the real one, or less."]}, "run_times": {"this_property": ["r²SCAN+rVV10 finite-difference Γ-point phonons with their ground state (8 atoms, 147 k-points): 69 s on 16 vCPUs (AMD EPYC).", "r²SCAN DFPT permittivity and Born charges with their ground state (8 atoms, 147 k-points, further k-points of its own for the field's response): 61 s on 16 vCPUs (AMD EPYC).", "r²SCAN+rVV10 single point with Berry-phase polarisation (8 atoms, 7×7×7 k-mesh): 2.0 min on 4 vCPUs (AMD EPYC).", "r²SCAN+rVV10 single point with Berry-phase polarisation, 4 runs (8 atoms, 7×7×7 k-mesh): 63 s to 2.4 min each on 16 vCPUs, summing to 6.2 min.", "Together these used 2.4 vCPU-hours."]}}